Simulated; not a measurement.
{"formula": "CsTl2U3S8", "space_group": "Cm", "property": "magnetic ordering temperature, exchange couplings and magnons", "method": {"name": "r²SCAN linear response, with a classical Monte Carlo", "program": "The DFT code and UppASD 6.0.2", "known_error": "Our tests had too few crystals with such spins to give its error."}, "notes": ["These values belong to the calculated collinear order, which may well not be the real one, and another order would have others.", "The spins are turned slightly, with all the electrons free to relax, and the energy is mapped on E = −Σ J e·e over pairs of unit vectors, so a positive J favours parallel spins.", "The response is on a k-mesh of 64 points, with 152 empty bands and a smearing of 0.05 eV.", "The Curie–Weiss temperature is much rougher than an ordering temperature, and can have the wrong sign where couplings compete.", "An element's sites are numbered as they come in the structure.", "The remaining notes are on the crystal's structure and ground state.", "A partly filled 5f shell has several states in r²SCAN, and a calculation can end in one that is up to 0.1 eV per atom above the lowest, with another gap and another ranking of the magnetic orders. An order of the 5f electrons can distort a crystal far more here than it really does: in our tests it strained a cubic one by 3.5%.", "The ground state's moments on uranium are the spins alone, without the orbital moments that spin–orbit coupling brings. The real moments on uranium, and their order, may be quite different, or they may vanish.", "r²SCAN puts the filled 5f levels of uranium too high and the empty ones too low, so the real gap may be much wider than r²SCAN's.", "The ground state's two gaps alone don't show whether spin–orbit coupling has inverted the bands.", "With spin–orbit coupling a gap in r²SCAN+rVV10 is usually too narrow, unless the bands are inverted, so it needn't be nearer the real one than the gap without.", "r²SCAN+rVV10 can choose the wrong magnetic order, or give one to a crystal that really has none."], "caution": "Some of these results are doubtful; see the notes after them.", "structure": {"cell": {"a": 13.795, "b": 8.178, "c": 10.2, "beta": 128.36}, "sites": [["Cs", "2a", 0, 0, 0], ["Tl", "2a", 0.2897, 0, 0.9618], ["Tl", "2a", 0.6254, 0, 0.1741], ["U", "2a", 0.2829, 0, 0.545], ["U", "4b", 0.0283, 0.2519, 0.5341], ["S", "2a", 0.0225, 0, 0.6937], ["S", "2a", 0.0337, 0, 0.3606], ["S", "2a", 0.5287, 0, 0.7177], ["S", "2a", 0.5378, 0, 0.3761], ["S", "4b", 0.2749, 0.2236, 0.7237], ["S", "4b", 0.2829, 0.22, 0.3557]], "relaxed_in": "r²SCAN+rVV10", "starting_structure": "a calculated one from the Alexandria database"}, "values": {"curie_temperature_K": null}, "ground_state": {"method": "r²SCAN+rVV10", "program": "dft", "energy_above_hull_meV_per_atom": 68, "magnetic_order": "ferromagnetic", "kind_of_order_is_decided_in_this_method": false}, "notes_on_the_results": {"notes": ["Because of the f moments of U, none of the figures below is given as a value.", "In this calculation it is an insulator, with a gap of 0.30 eV. That is judged on a k-mesh, between whose points so narrow a gap may close. Its spins are U2 1.82 and U1 1.37 μB, with what they induce around them. Spin–orbit coupling is left out, and the functional describes the f moments of U badly, so what follows may be far from the truth.", "The chief couplings in meV, each with the first atom's number of such neighbours: U2–U1 +18.8 (2 at 4.01 Å); U2–U2 +8.3 (1 at 4.06 Å), +8.6 (1 at 4.12 Å), +1.1 (2 at 8.02 Å), 0.0 (4 at 8.02 Å). They are chosen by strength, number and nearness, and the strongest left out is U1–U1 −1.4 (4 at 8.02 Å).", "All of one atom's couplings add up to: U2 +56.1, U1 +70.6 meV. The model fades them out between 7 and 14 Å, and each sum is of the faded ones, though the chief couplings are given whole.", "In the model this order is stable against every small turn, so no spiral, canting or other order lies lower.", "In a classical Monte Carlo (UppASD) it orders at 86 K, against 237 K in mean field. In one direction its order has next to no stiffness, since its layers or chains are hardly coupled or since couplings cancel, and a lone layer or chain of such spins never quite orders. So the Monte Carlo's figure is only an estimate: the temperature at which the order spreads across the finite sample that was simulated, or across one of its layers. Whether and where the real crystal orders would depend on its anisotropy and on quantum fluctuations, which are left out. The Curie–Weiss temperature is +223 K for these classical spins.", "Magnons, by UppASD's linear spin-wave theory without anisotropy: their band is 152 meV wide, and the stiffness D of ħω = Dq² is 37 meV Å², the geometric mean of three principal values that run from 0.63 to 340. That is an exchange stiffness A of 0.16 pJ/m.", "With the same couplings, quantum spins that all had one S would have mean-field and Curie–Weiss temperatures (S + 1)/S times as large as these classical ones. But the model's moments differ in size, and if the real spins do too, no such factor holds.", "The remaining notes are on the crystal's structure and ground state.", "The crystal's relaxation moved far from the starting structure.", "The crystal's relaxation began in space group R3m with 14 atoms in the primitive cell, and didn't keep that symmetry."]}, "run_times": {"this_property": ["r²SCAN single point (14 atoms, 32 k-points, spin-polarised, light settings): 51 s on 4 vCPUs (Intel Xeon).", "r²SCAN single point with exchange couplings (14 atoms, 64 k-points, spin-polarised): 9.3 min on 32 vCPUs (Intel Xeon).", "UppASD, classical Heisenberg Monte Carlo temperature scan with the model's ground state and spin waves (3 spins and 114 couplings per cell, supercells of some thousands of spins): 28 s on 16 vCPUs (Intel Xeon).", "Together these used 5.2 vCPU-hours."]}}